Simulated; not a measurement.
{"formula": "BaCaGaF7", "space_group": "P2/c", "property": "electronic permittivity and Born charges", "method": {"name": "HSE06 perturbation theory, with the ions held, on the structure from r²SCAN", "program": "dft", "known_error": "In our tests of HSE06 on 19 crystals without moments, the electronic permittivity was typically 2% from the measured one, and at worst 35% too low."}, "notes": ["The indices and the reflectance, at normal incidence, hold well below the gap and above the vibrations, and the polarisability is by Clausius and Mossotti's relation. A single permittivity is a mean over directions, and the single index and the reflectance follow from the mean electronic permittivity. The principal indices are listed lowest first, and the birefringence is their spread.", "Tensors have x along a and y in the plane of a and b, and a Born tensor is that of the atom at its site's listed position, with a row for each direction of the field. An element's sites are numbered in the structure's order.", "The structure's stability wasn't tested in HSE06.", "The remaining notes are on the crystal's structure and ground state.", "The gap of a halide in r²SCAN is typically 25 to 35% too narrow, by our tests."], "values": {"electronic_permittivity": 2.21, "refractive_index": 1.49, "principal_refractive_indices": [1.481, 1.482, 1.497], "birefringence": 0.015, "reflectance_below_the_gap": 0.038, "electronic_polarisability_Å3_per_formula_unit": 9.54, "electronic_permittivity_tensor": [[2.2, 0, -0.01], [0, 2.2, 0], [-0.01, 0, 2.23]], "born_charges_e": [{"site": "Ba", "mean": 2.64, "tensor": [[2.61, 0.14, -0.04], [0.14, 2.57, -0.01], [-0.06, -0.03, 2.74]]}, {"site": "Ca1", "mean": 2.39, "tensor": [[2.48, 0, 0.04], [0, 2.31, 0], [0.04, 0, 2.38]]}, {"site": "Ca2", "mean": 2.39, "tensor": [[2.33, 0, -0.1], [0, 2.45, 0], [-0.09, 0, 2.39]]}, {"site": "Ga", "mean": 2.95, "tensor": [[2.89, -0.04, -0.04], [-0.02, 2.91, -0.02], [0, 0, 3.06]]}, {"site": "F1", "mean": -1.14, "tensor": [[-1.14, -0.15, -0.11], [-0.1, -1.16, -0.03], [-0.11, -0.03, -1.11]]}, {"site": "F2", "mean": -1.14, "tensor": [[-1.1, -0.07, 0.07], [-0.07, -1.12, 0.05], [0.06, 0.04, -1.19]]}, {"site": "F3", "mean": -1.22, "tensor": [[-1.16, 0.2, 0.2], [0.18, -1.1, 0.18], [0.21, 0.19, -1.39]]}, {"site": "F4", "mean": -1.12, "tensor": [[-0.98, 0.03, 0.08], [0.04, -1.23, -0.26], [0.09, -0.26, -1.15]]}, {"site": "F5", "mean": -1.14, "tensor": [[-1.19, -0.13, 0.05], [-0.17, -1.17, 0.13], [0.04, 0.12, -1.04]]}, {"site": "F6", "mean": -1.11, "tensor": [[-1.2, 0.03, -0.29], [0.05, -0.97, -0.08], [-0.29, -0.1, -1.17]]}, {"site": "F7", "mean": -1.12, "tensor": [[-1.13, -0.38, 0.11], [-0.38, -1.1, 0.1], [0.08, 0.07, -1.13]]}]}, "structure": {"cell": {"a": 5.4, "b": 5.417, "c": 19.563, "beta": 103.68}, "sites": [["Ba", "4g", 0.1806, 0.2389, 0.4318], ["Ca", "2e", 0, 0.676, 0.25], ["Ca", "2f", 0.5, 0.2061, 0.25], ["Ga", "4g", 0.3203, 0.2268, 0.6193], ["F", "4g", 0.004, 0.2834, 0.942], ["F", "4g", 0.1525, 0.0255, 0.6773], ["F", "4g", 0.2325, 0.3688, 0.309], ["F", "4g", 0.2537, 0.4936, 0.6751], ["F", "4g", 0.3405, 0.0562, 0.064], ["F", "4g", 0.3756, 0.1317, 0.8163], ["F", "4g", 0.4699, 0.4102, 0.5611]], "relaxed_in": "r²SCAN", "starting_structure": "a calculated one from the Materials Project"}, "ground_state": {"method": "r²SCAN", "program": "dft", "energy_above_hull_meV_per_atom": 0, "magnetic_order": "none"}, "run_times": {"this_property": ["HSE06 single point (40 atoms, 9 k-points): 24 s on 16 vCPUs (AMD EPYC).", "HSE06 DFPT permittivity and Born charges with their ground state (40 atoms, 9 k-points, further k-points of its own for the field's response): 68 s on 32 vCPUs (AMD EPYC).", "Together these used 43 vCPU-minutes."]}}